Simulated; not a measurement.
{"formula": "ScSb2", "space_group": "Pnma", "property": "relaxed structure and formation energy", "method": {"name": "r²SCAN", "program": "dft", "known_error": "On compounds other than oxides and halides in our tests, it missed measured formation enthalpies by 0.06 eV per atom and volumes by 1.6% on average. Its competing phases and elements may have used any of our builds. Put on one zero, their energies agreed within 0.13 meV per atom in nine of ten, but about one magnetic run in fifty ended in another state."}, "notes": ["A learned potential took the relaxation's first steps, and DFT finished it. No distortion of lower symmetry was looked for, except any that an order of spins or orbitals brings, so the crystal may be unstable against one.", "The values with spin–orbit coupling rest on a further run, with no atom moved. All the others leave it out.", "The hull is built from a list of measured and predicted phases of these elements, in the same method. Most of those were relaxed by a learned potential and then loosely by DFT, which in a few left the potential's cell as it was.", "In our tests the cohesive energies of 22 transition metals missed by 0.4 eV per atom on average, and a compound carries its elements' errors in proportion.", "The states at the Fermi level are averaged over about 0.1 eV.", "A label such as Sb1 counts that element's sites, in the structure's order.", "The formation energy is relative to hcp Sc (ferromagnetic in r²SCAN, unlike the real metal; the moments lower that metal by about 40 meV per Sc atom) and rhombohedral Sb.", "Our list of phases has no other structure of this formula, so none was compared."], "structure": {"cell": {"a": 7.375, "b": 3.974, "c": 10.102}, "sites": [["Sc", "4c", 0.237, 0.25, 0.1587], ["Sb", "4c", 0.0805, 0.25, 0.8428], ["Sb", "4c", 0.1346, 0.25, 0.4493]], "relaxed_in": "r²SCAN", "before_relaxation": {"source": "a calculated one from the Alexandria database", "space_group": "Pnma", "cell": {"a": 7.42, "b": 3.985, "c": 10.066}, "sites": [["Sc", "4c", 0.2408, 0.25, 0.1603], ["Sb", "4c", 0.073, 0.25, 0.8439], ["Sb", "4c", 0.1353, 0.25, 0.4495]]}}, "values": {"formation_energy_eV_per_atom": -0.659, "energy_above_hull_meV_per_atom": 88, "cohesive_energy_eV_per_atom": 3.7, "band_gap_eV": 0.0, "states_at_fermi_level_per_eV_per_atom": 0.47, "unenhanced_sommerfeld_coefficient_mJ_per_K2_per_mol_of_atoms": 1.12, "density_g_per_cm3": 6.47, "volume_Å3_per_atom": 24.67, "magnetic_order": "none", "formation_energy_with_spin_orbit_eV_per_atom": -0.66, "band_gap_with_spin_orbit_eV": 0.0, "states_at_fermi_level_with_spin_orbit_per_eV_per_atom": 0.46, "dimensions_of_bonding": 3, "is_polar": false, "nearest_neighbours_Å": {"Sb–Sb": 2.99, "Sc–Sb": 3.03}, "neighbours": {"Sc": "9 Sb at 3.03 to 3.39 Å", "Sb1": "5 Sc (2 at 3.04, 2 at 3.07 and 1 at 3.39 Å) and 2 Sb at 3.09 Å", "Sb2": "4 Sb (2 at 2.99 and 2 at 3.09 Å) and 4 Sc (1 at 3.03, 2 at 3.05 and 1 at 3.13 Å)"}, "shortest_distances_of_other_pairs_Å": {"Sc–Sc": 3.97}, "lowest_mixture_of_other_formulas": [{"formula": "ScSb", "space_group": "Fm-3m", "share_of_atoms": 0.667, "formation_energy_eV_per_atom": -1.121, "structure_is_from": "the Materials Project"}, {"formula": "Sb", "share_of_atoms": 0.333}], "energy_above_that_mixture_meV_per_atom": 88}, "notes_on_the_results": {"notes": ["The relaxed crystal is itself among the listed phases, one from Alexandria.", "No lower state came from starting with parallel or opposed spins."]}, "run_times": {"relaxation_and_ground_state": ["The learned potential PET-MAD, first guess at the structure, which DFT may not use (12 atoms): 11 s on 4 vCPUs (AMD EPYC).", "r²SCAN single point, 8 runs (12 atoms): from 15 s (120 k-points, light settings) to 44 s (120 k-points, spin-polarised, light settings) on 4 vCPUs (AMD EPYC), summing to 3.4 min.", "r²SCAN single point, 4 runs: from 9 s (12 atoms, 120 k-points, spin-polarised, light settings) to 16 s (24 atoms, 72 k-points, spin-polarised, light settings) on 16 vCPUs (AMD EPYC), summing to 49 s.", "r²SCAN relaxation (12 atoms, 144 k-points, 6 steps): 13 s on 16 vCPUs (AMD EPYC).", "r²SCAN single point with band energies (12 atoms, 168 k-points, bands at 162 k-points): 15 s on 16 vCPUs (AMD EPYC).", "r²SCAN single point with density of states (12 atoms, 72 k-points, 576-point k-mesh for the density of states): 12 s on 16 vCPUs (AMD EPYC).", "r²SCAN+SOC single point with density of states (12 atoms, 72 k-points, 576-point k-mesh for the density of states): 43 s on 16 vCPUs (AMD EPYC).", "Together these used 50 vCPU-minutes."]}}